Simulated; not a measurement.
{"formula": "Y8PtSe4S3", "space_group": "R-3m", "property": "orbital make-up of the electronic states", "method": {"name": "r²SCAN, with Löwdin's projections of the states", "program": "our DFT code", "known_error": "In our tests on 61 crystals, our DFT code and VASP agreed within 0.05 eV on a centre and 1 point on a share nine times in ten, but another choice of orbitals often changes a share by 10 to 60% of itself, and typically moves a centre by 0.1 eV, or by 0.3 for an early metal's d and 0.7 for a metal's p."}, "notes": ["Our DFT code projects the states on free atoms' orbitals, made orthogonal by Löwdin's method, and our own script averages over energy, so counts and shares are approximate.", "A shell's centre is the mean energy of the middle 80% of its filled states, over all its element's atoms, and its marks are the means around their 10% and 90% points. Its count includes its share of the bonds, so a formally empty shell has one too.", "Energies are from the Fermi level, and states are counted down to −12 eV, or −17 for Y 4d, Se 4p and S 3p. A shell may have gaps between its marks, so its centre is a mean and needn't be a level. Weight in a distant band can pull a mark far out, and the centre too.", "Densities of states are of both spins, and are converged to about 5%, except beside narrow peaks and in dips. Those at the Fermi level are averaged over about 0.1 eV, so beside a steep edge they take in its tail.", "The rest of the states lies in shells that aren't named, such as most elements' outer s, or in no orbital, as between the atoms. Most metals' empty p shells aren't projected on, so their neighbours' counts and shares take in part of that weight.", "The d shell of Y is wide enough to take in part of the neighbours' states, so its weight in the filled states and at the Fermi level can be too high.", "These states are calculated without spin–orbit coupling, which would split Pt 5d and Se 4p."], "values": {"filled_shells": {"Y 4d": {"electrons_per_atom": 2.1, "centre_eV": null, "lower_mark_eV": null, "upper_mark_eV": -0.3}, "Pt 5d": {"electrons_per_atom": 8.9, "centre_eV": -3.9, "lower_mark_eV": -4.6, "upper_mark_eV": -3.5}, "Se 4p": {"electrons_per_atom": 4.7, "centre_eV": -4.84, "lower_mark_eV": -6.1, "upper_mark_eV": -3.7}, "S 3p": {"electrons_per_atom": 4.7, "centre_eV": -5.43, "lower_mark_eV": -6.4, "upper_mark_eV": -4.3}}, "states_at_the_fermi_level_per_eV_per_atom": 0.35, "mean_states_per_eV_per_atom_in_ranges_from_the_fermi_level": {"−1.5 to 0 eV": 0.33, "−0.3 to 0 eV": 0.36, "0 to 0.3 eV": 0.48, "0 to 1.5 eV": 0.52}, "shares_at_the_fermi_level_percent": {"Y 4d": 79, "Se 4p": 5, "S 3p": 2, "Pt 5d": 1, "the rest": 13}, "states_at_the_fermi_level_per_eV_per_atom_of_its_element": {"Y 4d": 0.55, "Pt 5d": 0.045, "Se 4p": 0.067, "S 3p": 0.038}}, "structure": {"cell": {"a": 8.04, "c": 19.93}, "sites": [["Y", "6c", 0, 0, 0.2567], ["Y", "18h", 0.164, 0.836, 0.0771], ["Pt", "3a", 0, 0, 0], ["Se", "3b", 0, 0, 0.5], ["Se", "9d", 0.5, 0, 0.5], ["S", "9e", 0.5, 0, 0]], "relaxed_in": "r²SCAN", "starting_structure": "a calculated one from the Alexandria database"}, "ground_state": {"method": "r²SCAN", "program": "our DFT code", "energy_above_hull_meV_per_atom": 7, "magnetic_order": "none"}, "notes_on_the_results": {"notes": ["Part of Y 4d lies far down, among the s bands, which pull its lower mark down to −9.9 eV, and can pull its centre too, which comes out at −3.50 eV, so neither is given as a value.", "Within 1.5 eV of the Fermi level the density of states, per eV and atom and averaged over about 0.1 eV, is highest (0.80) at the upper end of that range. Unaveraged, it is under 0.002, as in a gap or a very light band, from about −3.33 to −1.28 eV."]}, "run_times": {"this_property": ["Our DFT code, r²SCAN single point with density of states (16 atoms, 6×6×6 k-mesh, 10×10×10 k-mesh for the density of states): 34 s on 16 vCPUs (AMD EPYC)."]}}